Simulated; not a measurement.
{"film": "amorphous In–Ga oxide (In:Ga = 3:1)", "defect": "one added H", "method": "Plane-wave PAW DFT in VASP 6.6.1, with the potentials In_d, Ga_d_GW, Zn, O and H, at 450 eV, in a periodic amorphous cell of about 72 metal atoms, made self-consistent at the one k-point (¼, ¼, ¼). Each run begins with a rough one in PBEsol, which in a charged cell gives a BRMIX warning, as it starts from neutral atoms. Every run is a single point at a structure that r²SCAN relaxed in our DFT code, in a cell that a learned potential had quenched. A defect's structure is a minimum from a search about one site. It needn't be the lowest there, nor its charge the stable one. The cell has one defect for about 100 O, and a uniform background cancels any charge. Its O are matched to the perfect film's by the least movement, which also names any vacant site, and a distance from the defect is from the nearest of that site and its H. r²SCAN and LAK are meta-GGAs, and HSE06 is a screened hybrid. A quadrupole coupling, as NMR sees it, is C_Q = eQV_zz/h, where V_zz is the largest principal value in size of the electric field gradient at the nucleus, with the atoms at rest and no spin. η is that tensor's asymmetry, from 0 to 1, and near 1 the sign of C_Q means little. Q is 2.85783 for ²H, −25.58 for ¹⁷O, 772 for ¹¹⁵In, 107 for ⁷¹Ga and 122 for ⁶⁷Zn, in mb (Pyykkö, Mol. Phys. 116, 1328, 2018), the last good to 8%. The cores are frozen, so their polarisation is left out. The atoms described are any H, any hydroxyl's O, the nearest metal to any H on metal and, where electrons are trapped, the nearby metal or pair of metals whose spheres gain most s electrons in r²SCAN. Beside an H, those must also match the metals that hold the electrons in our DFT code. If that leaves no O or no metal, the most changed one is added, which is that within 4 Å whose 1s level the defect moves most, up or down. In, Ga and Zn count as bonded to O within 2.65, 2.35 and 2.5 Å, and to H within 2.45, 2.2 and 2.25, and H to O within 1.3.", "film's_making": "The film is modelled by 8 cubic, periodic and stoichiometric cells of 180 atoms, with no surface and no hydrogen of their own. A learned potential cooled each from a melt, at 10 K/ps from 1,900 to 700 K, at no pressure. r²SCAN relaxed the cells to zero pressure, though a cube keeps a shear stress of about 1 GPa, and aged them: it put a vacancy (neutral, and +2) or a proton at each O, or a hydride beside each metal atom, relaxed, undid that and relaxed again, and kept any form that was over 0.04 eV lower with no O–O or metal–metal bond. A wider search can still find lower ones. A sputtered or ALD film isn't made so, and its structure may differ.", "known_errors": "Against PySCF's r²SCAN with all electrons in 11 small molecules, the gradients at In, Ga and Zn were on average 10 to 12% too small with the usual potentials, and 2 to 4% with semicore ones, which free the next s and p shells. With either they were about 4% too small at O, and 3% too large at H. In four cells of amorphous InGaZnO₄, semicore potentials raised In's by 10%, Ga's by 9% and Zn's by 4%. No value here is corrected for that. In five defects' cells with the usual potentials, a cutoff of 600 eV or four k-points moved an element's in r²SCAN by under 1% on average. No larger cell was tried, and no second code has repeated a film.", "lab_check": "Against seven measured couplings of Zn, Ga and O in crystalline oxides and hydroxides, r²SCAN's median miss was 20%, which misses our bar of 15%, LAK's 20% and HSE06's 18%. r²SCAN's were 20 to 26% too small at three Ga, 43% at the one Zn, and up to 17% too large at three O. With semicore potentials, which we tried afterwards, its median miss was 18%. We found none at In or H, or in a film.", "series": "Quadrupole couplings: added H atoms in amorphous In–Ga oxide (In:Ga = 3:1)", "cell": {"name": "cell 1, site 87", "atoms_with_no_defect": "In54 Ga18 O108", "side_Å": 13.27, "film's_density_g/cm³": 6.51}, "charge": "−1", "hydrogen_is": "a hydroxyl", "atoms_within_4_Å_of_the_defect_or_described_below,_by_their_numbers_in_this_cell,_xyz_in_Å": "H 180: 0.00 0.00 0.00; O 86: 0.62 0.39 -0.64; O 85: -0.27 0.08 2.15; O 87: -1.98 -1.40 0.06; Ga 54: -0.04 0.39 -2.43; In 14: 2.05 1.54 0.37; O 138: 0.92 -2.59 0.80; In 1: -0.86 -1.94 1.96; O 175: -1.84 0.74 -2.14; Ga 68: -2.94 -0.01 -0.66; In 38: -1.34 1.94 1.95; O 72: 0.52 2.74 1.29; O 140: -2.66 1.58 0.31; O 94: 2.60 0.18 1.97; In 49: -0.21 -2.20 -2.50; In 51: 2.83 -1.89 0.37; O 151: 3.63 -0.13 -0.35; In 5: 1.25 0.77 3.49; O 76: 0.62 1.94 -3.28; O 99: 2.90 2.31 -1.42", "about_this_form": ["The perfect film here is a lower form of the cell, to which the search for this defect led.", "Its H is bonded as at charge +1, and metals nearby trap the two further electrons. Except in Ga-rich films with no In, such forms nearly always lie over their site's form at +1 in HSE06, even with the Fermi level at the conduction edge."], "nuclei": [{"nucleus": "²H of atom 180", "is": "a hydroxyl's H", "neighbours_(and_how_many_O_each_metal_has)": "nearest O at 0.972 and 2.16 Å; its O has Ga at 1.90 Å (3 O), In at 2.09 Å (6 O)", "C_Q_MHz": {"r²SCAN": 0.277, "LAK": 0.277, "HSE06": 0.278}, "η": {"r²SCAN": 0.06, "LAK": 0.06, "HSE06": 0.06}}, {"nucleus": "¹⁷O of atom 86", "is": "a hydroxyl's O", "neighbours_(and_how_many_O_each_metal_has)": "Ga at 1.90 Å (3 O), In at 2.09 Å (6 O); H at 0.972 Å", "from_the_defect_Å": 0.97, "in_the_perfect_film": "Ga at 1.84 Å (4 O), In at 2.17 Å (5 O), In at 2.37 Å (6 O)", "moved_from_there_Å": 0.94, "in_the_perfect_film_in_r²SCAN": {"C_Q_MHz": 5.46, "η": 0.32}, "C_Q_MHz": {"r²SCAN": 6.84, "LAK": -6.7, "HSE06": 7.03}, "η": {"r²SCAN": 0.89, "LAK": 0.97, "HSE06": 0.85}}, {"nucleus": "¹¹⁵In of atom 49", "is": "a metal with a share of the trapped electrons", "neighbours": "O at 2.11, 2.12 and 2.13 Å; nearest metal Ga at 2.59 Å", "from_the_defect_Å": 3.33, "in_the_perfect_film": "O at 2.06, 2.07, 2.14 and 2.16 Å; nearest metal Ga at 3.07 Å", "moved_from_there_Å": 0.34, "s_electrons_gained_in_r²SCAN": 0.17, "in_the_perfect_film_in_r²SCAN": {"C_Q_MHz": -323, "η": 0.36}, "C_Q_MHz": {"r²SCAN": -397, "LAK": -406, "HSE06": -427}, "η": {"r²SCAN": 0.14, "LAK": 0.13, "HSE06": 0.15}}, {"nucleus": "⁷¹Ga of atom 54", "is": "a metal with a share of the trapped electrons", "neighbours": "O at 1.86, 1.89 and 1.90 Å; nearest metal In at 2.59 Å", "from_the_defect_Å": 2.46, "in_the_perfect_film": "O at 1.82, 1.84, 1.84 and 1.92 Å; nearest metal In at 3.07 Å", "moved_from_there_Å": 0.98, "s_electrons_gained_in_r²SCAN": 0.07, "in_the_perfect_film_in_r²SCAN": {"C_Q_MHz": 18.1, "η": 0.8}, "C_Q_MHz": {"r²SCAN": -14.3, "LAK": -15.4, "HSE06": -15.2}, "η": {"r²SCAN": 0.63, "LAK": 0.61, "HSE06": 0.64}}], "other_atoms_within_4_Å": {"columns": "the atom (and its neighbours), its distance from the defect in Å, C_Q in MHz in the perfect film in r²SCAN, the same here in r²SCAN, LAK and HSE06, and η here in r²SCAN", "rows": ["O 85 (In3) 2.16 5.15 4.84 4.58 5.05 0.49", "O 87 (In2Ga) 2.42 -2.16 4.47 4.20 4.72 0.57", "In 14 (6 O, was 5 O) 2.59 111 114 113 119 0.90", "O 138 (In3, was In4) 2.87 3.92 4.67 4.36 4.89 0.88", "In 1 (6 O) 2.89 168 -152 -152 -161 0.92", "O 175 (InGa2, was In2Ga) 2.92 5.92 5.47 5.13 5.74 0.31", "Ga 68 (5 O, was 4 O) 3.01 16.4 9.6 9.8 10.1 0.76", "In 38 (5 O) 3.06 -144 168 165 175 0.94", "O 72 (In3) 3.08 3.82 3.77 3.38 4.04 0.39", "O 140 (In2Ga) 3.11 5.38 6.03 5.61 6.28 0.40", "O 94 (In4) 3.26 -2.29 -3.27 -3.03 -3.43 0.34", "In 51 (5 O, was 6 O) 3.42 -231 -232 -230 -246 0.36", "O 151 (In4, was In3) 3.65 4.92 4.36 4.12 4.48 0.78", "In 5 (5 O) 3.79 110 135 134 144 0.26", "O 76 (In3Ga, was In2Ga) 3.86 -4.45 -3.45 -3.22 -3.57 0.94", "O 99 (In4) 3.97 2.16 1.84 1.68 1.94 0.32"]}, "run_times": ["r²SCAN ground state, with core levels and field gradients, in VASP, 2 runs (180 to 181 atoms): 663 to 748 s each on 16 vCPUs (Intel Xeon).", "LAK ground state, with core levels and field gradients, in VASP (181 atoms): 1,087 s on 16 vCPUs (AMD EPYC).", "HSE06 ground state, with core levels and field gradients, in VASP (181 atoms): 3,634 s on 16 vCPUs (Intel Xeon)."]}